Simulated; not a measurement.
{"material": "LiRh3", "space_group": "Imm2 (44)", "method": "Plane-wave PAW DFT in our DFT code, on a perfect, fully ordered crystal, which may really be disordered, or stable only at another pressure or temperature. The main method, r²SCAN, relaxed it at 0 K within its space group, and searched its primitive cell for a lower electronic or magnetic state. Its Fermi surface is in r²SCAN, PBEsol, LAK (the meta-GGA of Lebeda, Aschebrock and Kümmel), HSE06 and r²SCAN with spin–orbit coupling, all from that structure and any moments, with no further search. Spin–orbit coupling is left out unless it's named. The interpolated bands were cut into sheets at a row of energies, for a thermal mean at 295 K, and Chambers's formula was summed over the electrons' semiclassical orbits on them, without magnetic breakdown. Except in any section on phonons, the scattering isn't calculated. Every state is assumed to have either the same mean free path λ or the same relaxation time, whose size then cancels from the weak-field Hall coefficient. In r²SCAN, PBEsol and r²SCAN with spin–orbit coupling the sheets are the program's coarser ones, since the run with the usual ones failed. The Hall tensors for assumed scattering in r²SCAN, PBEsol and r²SCAN with spin–orbit coupling, at 295 K, and any bands' parts of them, come instead from further runs, in which our own code summed the weak-field limit of Chambers's formula over the sheets' triangles, with no orbits. Those sheets were cut at the usual accuracy, though in r²SCAN, PBEsol and r²SCAN with spin–orbit coupling without the program's optional refinement.", "definitions": "The Hall tensor R is that of E = (R B) × J, and is negative for electrons. Its mean is a third of its trace. The Hall density is 1/|eR|, from that mean, and counts the carriers only for a single round pocket. ρλ is the resistivity times an equal path, and its mean is that of the mean conductivity. The Hall mobility is the size of the mean R over the mean resistivity, so in an anisotropic metal it mixes directions. It's left out where the anisotropy is extreme, or puts it above the mobility for every choice of axes. The ballistic conductance is per area of the named plane. x lies along a, y in the plane of a and b, and z at right angles to both.", "tests": "Our tests, as shares of a Hall tensor's largest component (or of 0.5e-10 m³/C, if that is more), for assumed scattering: in the main method, finer meshes and sheets moved about 4,000 metals' tensors at 0 K by a median 0.3%, about one in 100 by over 10%, and the worst by 56%. Our own sum over the triangles stands in for the orbits where the usual sheets failed, where ρλ differs over tenfold between directions, or where the tensors at 0 and 295 K lie very far apart. In PBEsol, VASP with BoltzTraP2 repeated 131 cells of up to 8 atoms within a median 2.5% for equal paths and 5% for equal times, though a tenth were over about 20% off, and the worst 73%. The finer settings moved the mean transverse magnetoresistance at 100 T nm by a median 0.3% of itself and up to 20%, where it's over 0.001%. HSE06's k-mesh is twice as coarse as the others', and neither it nor the phonons' meshes were tested.", "lab_check": "Our Hall coefficients missed their lab check, which was fixed beforehand for equal paths. In 15 nonmagnetic compounds at room temperature, two of them silicides and none an aluminide, the main method's differed from the measured ones by a median 59%, with one sign wrong, and 5 of 14 elements' signs were wrong too. For equal times the compounds' differed by 57%, with no sign wrong. With the phonons' own scattering they differed by 39%, with no sign wrong, in the 14 that gave a value. Most of the measurements are of films or were read off figures, and three doubtful ones were left out. Other studies of three of our worst misses, which we looked for only afterwards, differ from those used by up to tenfold and lie nearer to ours, so these figures may overstate our errors up to twofold.", "doubts": ["Some of these results are doubtful; see the notes after them."], "with_the_phonons'_scattering": {"method": "The linearised Boltzmann equation was solved at 295 K, at each functional's own 0 K lattice and without spin–orbit coupling, with harmonic phonons and their couplings from density-functional perturbation theory. It leaves out thermal expansion, anharmonicity, defects and all other scattering. The mean free path is ρλ over the resistivity, averaged over three axes.", "by_method": {"r²SCAN": {"Hall_coefficient_1e-10_m3_C": {"field along a": 0.982, "field along b": 1.39, "field along c": 1.69, "mean": 1.35}, "resistivity_uohm_cm": {"along a": 7.51, "along b": 18.5, "along c": 12.0, "mean": 11.1}, "mean_free_path_nm": 5.75, "Hall_mobility_cm2_V_s": 12.0, "cell_lengths_A": [2.654, 8.578, 4.65]}, "PBEsol": {"Hall_coefficient_1e-10_m3_C": {"field along a": 1.13, "field along b": 1.21, "field along c": 1.67, "mean": 1.34}, "resistivity_uohm_cm": {"along a": 7.65, "along b": 18.4, "along c": 12.2, "mean": 11.2}, "mean_free_path_nm": 5.67, "Hall_mobility_cm2_V_s": 12.0, "cell_lengths_A": [2.64, 8.538, 4.625]}, "RPBE": {"Hall_coefficient_1e-10_m3_C": {"field along a": 1.06, "field along b": 1.37, "field along c": 1.76, "mean": 1.4}, "resistivity_uohm_cm": {"along a": 8.85, "along b": 21.4, "along c": 14.0, "mean": 13.0}, "mean_free_path_nm": 5.08, "Hall_mobility_cm2_V_s": 11.0, "cell_lengths_A": [2.695, 8.714, 4.722]}}, "the_resistivity's_lab_check": "This method missed its lab check. At room temperature the main method differed from the measured phonon-limited resistivities of 10 compounds by a factor of 1.6 on average (7 too low). Studies of one compound can differ by 70%. It differed from 16 less certain values, most of which include defects' resistance, by a factor of 1.9 on average (15 too low)."}, "Hall_coefficient_at_295_K_for_assumed_scattering_1e-10_m3_C": {"r²SCAN": {"equal_mean_free_paths": {"field along a": 0.665, "field along b": 0.694, "field along c": 1.33, "mean": 0.898}, "equal_relaxation_times": {"field along a": 0.63, "field along b": 0.891, "field along c": 1.23, "mean": 0.917}}, "PBEsol": {"equal_mean_free_paths": {"field along a": 0.666, "field along b": 0.702, "field along c": 1.34, "mean": 0.904}, "equal_relaxation_times": {"field along a": 0.898, "field along b": 0.857, "field along c": 1.33, "mean": 1.03}}, "LAK": {"equal_mean_free_paths": {"field along a": 0.697, "field along b": 0.681, "field along c": 1.34, "mean": 0.906}, "equal_relaxation_times": {"field along a": 0.454, "field along b": 0.917, "field along c": 1.13, "mean": 0.834}}, "HSE06": {"equal_mean_free_paths": {"field along a": 0.692, "field along b": 0.547, "field along c": 1.46, "mean": 0.899}, "equal_relaxation_times": {"field along a": 0.392, "field along b": 0.831, "field along c": 1.09, "mean": 0.771}}, "r²SCAN with spin–orbit coupling": {"equal_mean_free_paths": {"field along a": 0.611, "field along b": 0.733, "field along c": 1.33, "mean": 0.891}, "equal_relaxation_times": {"field along a": 0.584, "field along b": 0.912, "field along c": 1.23, "mean": 0.91}}}, "its_mean_for_equal_paths": {"sign": "All 5 methods with a value have it positive, though they share that assumption.", "range_across_methods_1e-10_m3_C": 0.015, "as_percent_of_their_mean_size": 1.7}, "from_that_mean": {"r²SCAN": {"sign": "as of holes", "Hall_density_1e22_per_cm3": 6.95, "Hall_density_per_atom": 0.92, "Hall_mobility_for_each_nm_of_path_cm2_V_s": 1.38}, "PBEsol": {"sign": "as of holes", "Hall_density_1e22_per_cm3": 6.91, "Hall_density_per_atom": 0.914, "Hall_mobility_for_each_nm_of_path_cm2_V_s": 1.38}, "LAK": {"sign": "as of holes", "Hall_density_1e22_per_cm3": 6.89, "Hall_density_per_atom": 0.911, "Hall_mobility_for_each_nm_of_path_cm2_V_s": 1.4}, "HSE06": {"sign": "as of holes", "Hall_density_1e22_per_cm3": 6.94, "Hall_density_per_atom": 0.919, "Hall_mobility_for_each_nm_of_path_cm2_V_s": 1.36}, "r²SCAN with spin–orbit coupling": {"sign": "as of holes", "Hall_density_1e22_per_cm3": 7.01, "Hall_density_per_atom": 0.927, "Hall_mobility_for_each_nm_of_path_cm2_V_s": 1.34}}, "by_band_in_r²SCAN_for_equal_paths": {"about": "The bands near the Fermi level, upwards in energy, but for those with next to no part. Two that a screw axis sticks together on a face of the zone count as one.", "bands": [{"percent_of_the_conductivity": 5.3, "part_of_the_mean_Hall_coefficient_1e-10_m3_C": 0.287}, {"percent_of_the_conductivity": 12.1, "part_of_the_mean_Hall_coefficient_1e-10_m3_C": 0.233}, {"percent_of_the_conductivity": 31.8, "part_of_the_mean_Hall_coefficient_1e-10_m3_C": 0.395}, {"percent_of_the_conductivity": 45.6, "part_of_the_mean_Hall_coefficient_1e-10_m3_C": 0.281}, {"percent_of_the_conductivity": 5.1, "part_of_the_mean_Hall_coefficient_1e-10_m3_C": -0.298}]}, "magnetoresistance": {"about": "The rise of the resistivity in a field, in % and to no finer than 0.001, for equal paths. It depends only on the field times the path. A mean is over fields and currents along x, y and z. These values have no lab check.", "transverse_mean": {"r²SCAN": {"100 T nm": 1.0, "1000 T nm": 32.0}, "PBEsol": {"100 T nm": 1.0, "1000 T nm": 31.0}, "LAK": {"100 T nm": 1.0, "1000 T nm": 32.0}, "HSE06": {"100 T nm": 0.93, "1000 T nm": 31.0}, "r²SCAN with spin–orbit coupling": {"100 T nm": 0.95, "1000 T nm": 31.0}}, "longitudinal_mean": {"r²SCAN": {"100 T nm": 0.22, "1000 T nm": 6.1}, "PBEsol": {"100 T nm": 0.24, "1000 T nm": 6.4}, "LAK": {"100 T nm": 0.2, "1000 T nm": 5.9}, "HSE06": {"100 T nm": 0.18, "1000 T nm": 5.5}, "r²SCAN with spin–orbit coupling": {"100 T nm": 0.2, "1000 T nm": 5.9}}, "in_r²SCAN_at_100_T_nm": {"field along x": {"current along x": 0.12, "current along y": 1.7, "current along z": 0.91}, "field along y": {"current along x": 0.38, "current along y": 0.29, "current along z": 1.6}, "field along z": {"current along x": 0.28, "current along y": 1.4, "current along z": 0.24}}}, "Fermi_surface": {"r²SCAN": {"rho_lambda_1e-16_ohm_m2": {"along a": 4.65, "along b": 9.92, "along c": 6.87, "mean": 6.5}, "mean_speed_1e5_m_s": 5.77, "ballistic_conductance_1e15_S_m2": {"(001)": 1.04, "(100)": 1.39, "(010)": 0.793, "(110)": 1.38, "(101)": 1.32, "(011)": 1.03, "(111)": 1.31}}, "PBEsol": {"rho_lambda_1e-16_ohm_m2": {"along a": 4.71, "along b": 9.49, "along c": 7.09, "mean": 6.54}, "mean_speed_1e5_m_s": 5.32, "ballistic_conductance_1e15_S_m2": {"(001)": 1.01, "(100)": 1.38, "(010)": 0.817, "(110)": 1.36, "(101)": 1.3, "(011)": 1.01, "(111)": 1.3}}, "LAK": {"rho_lambda_1e-16_ohm_m2": {"along a": 4.62, "along b": 10.4, "along c": 6.67, "mean": 6.49}, "mean_speed_1e5_m_s": 5.96, "ballistic_conductance_1e15_S_m2": {"(001)": 1.06, "(100)": 1.4, "(010)": 0.766, "(110)": 1.38, "(101)": 1.33, "(011)": 1.04, "(111)": 1.32}}, "HSE06": {"rho_lambda_1e-16_ohm_m2": {"along a": 4.64, "along b": 11.7, "along c": 6.59, "mean": 6.63}, "mean_speed_1e5_m_s": 7.51, "ballistic_conductance_1e15_S_m2": {"(001)": 1.06, "(100)": 1.39, "(010)": 0.694, "(110)": 1.37, "(101)": 1.31, "(011)": 1.03, "(111)": 1.3}}, "r²SCAN with spin–orbit coupling": {"rho_lambda_1e-16_ohm_m2": {"along a": 4.68, "along b": 10.3, "along c": 7.11, "mean": 6.64}, "mean_speed_1e5_m_s": 5.66, "ballistic_conductance_1e15_S_m2": {"(001)": 1.01, "(100)": 1.38, "(010)": 0.768, "(110)": 1.36, "(101)": 1.3, "(011)": 0.997, "(111)": 1.29}}}, "at_0_K": {"Hall_coefficient_1e-10_m3_C": {"r²SCAN": {"equal_mean_free_paths": {"field along a": 0.739, "field along b": 0.809, "field along c": 1.28, "mean": 0.943}, "equal_relaxation_times": {"field along a": 0.593, "field along b": 0.911, "field along c": 1.21, "mean": 0.904}}}, "largest_change_of_a_component_with_finer_meshes_and_sheets_in_r²SCAN": {"equal_mean_free_paths": {"1e-10_m3_C": 0.004, "percent_of_the_largest_component": 0.3}, "equal_relaxation_times": {"1e-10_m3_C": 0.002, "percent_of_the_largest_component": 0.2}}}, "copper_calculated_likewise": {"Hall_coefficient_at_295_K_1e-10_m3_C": {"with_the_phonons'_scattering": {"r²SCAN": -0.399, "PBEsol": -0.389, "RPBE": -0.477}, "equal_mean_free_paths": {"r²SCAN": -0.357, "PBEsol": -0.358, "LAK": -0.35, "HSE06": -0.375}, "equal_relaxation_times": {"r²SCAN": -0.452, "PBEsol": -0.453, "LAK": -0.444, "HSE06": -0.472}}, "transverse_magnetoresistance_at_100_T_nm_percent": {"r²SCAN": 0.027, "PBEsol": 0.027, "LAK": 0.027, "HSE06": 0.028}}, "structure_in_r²SCAN": {"conventional_cell": {"lengths_A": [2.6543, 8.5778, 4.6497], "angles_deg": [90.0, 90.0, 90.0]}, "primitive_vectors_A": [[-1.3271, 4.2889, 2.3249], [1.3271, -4.2889, 2.3249], [1.3271, 4.2889, -2.3249]], "fractional_sites": [["Li", 0.9998, 0.9998, 0.0], ["Rh", 0.5105, 0.0105, 0.5], ["Rh", 0.561, 0.3165, 0.2445], ["Rh", 0.072, 0.3165, 0.7555]]}, "notes_on_the_results": {"doubts": ["In HSE06 the program warned of a possible lower state, with a gap or unpaired spins, though true metals can get that warning too. None was searched for.", "In r²SCAN its ρλ differs 2.1-fold between directions, so a polycrystal's Hall coefficient can lie far from this mean."]}, "run_times": ["relaxation of the crystal in our DFT code, with no result as it ran out of memory, 3 runs: 331 to 917 s each on 32 vCPUs (AMD EPYC, Intel Xeon).", "r²SCAN relaxation of the crystal, with a search for lower electronic states, in our DFT code (4 atoms): 99 s on one H100.", "r²SCAN Fermi sheets at 295 K, with their orbits in a magnetic field, in our DFT code, in which at least one calculation stopped for want of memory: 208 s on 16 vCPUs (Intel Xeon).", "r²SCAN Fermi sheets at 295 K, with their orbits in a magnetic field, in our DFT code (4 atoms): 130 s on 16 vCPUs (AMD EPYC 9755).", "r²SCAN Fermi sheets at 0 K, with their orbits in a magnetic field, in our DFT code, 2 runs (4 atoms): 39 to 211 s each on 16 vCPUs (AMD EPYC 9R45, Intel Xeon).", "PBEsol Fermi sheets at 295 K, with their orbits in a magnetic field, in our DFT code, in which at least one calculation stopped for want of memory: 112 s on 16 vCPUs (Intel Xeon).", "PBEsol Fermi sheets at 295 K, with their orbits in a magnetic field, in our DFT code (4 atoms): 111 s on 16 vCPUs (Intel Xeon).", "LAK Fermi sheets at 295 K, with their orbits in a magnetic field, in our DFT code (4 atoms): 303 s on 16 vCPUs (Intel Xeon).", "HSE06 Fermi sheets at 295 K, with their orbits in a magnetic field, in our DFT code (4 atoms): 730 s on 16 vCPUs (AMD EPYC 9755).", "r²SCAN with spin–orbit coupling Fermi sheets at 295 K, with their orbits in a magnetic field, in our DFT code, in which at least one calculation stopped for want of memory: 181 s on 16 vCPUs (AMD EPYC).", "r²SCAN with spin–orbit coupling Fermi sheets at 295 K, with their orbits in a magnetic field, in our DFT code (4 atoms): 96 s on 16 vCPUs (AMD EPYC).", "r²SCAN phonons and their Hall coefficient, in our DFT code (4 atoms): 5,214 s on 32 vCPUs (Intel Xeon).", "PBEsol relaxation of the crystal, with a search for lower electronic states, in our DFT code (4 atoms): 58 s on one H100.", "PBEsol phonons and their Hall coefficient, in our DFT code (4 atoms): 3,724 s on 32 vCPUs (AMD EPYC 9755).", "RPBE relaxation of the crystal, with a search for lower electronic states, in our DFT code (4 atoms): 67 s on one H100.", "RPBE phonons and their Hall coefficient, in our DFT code (4 atoms): 1,872 s on 32 vCPUs (AMD EPYC).", "r²SCAN Fermi sheets at 295 K, for the sum over their triangles, in our DFT code (4 atoms): 35 s on 16 vCPUs (AMD EPYC).", "PBEsol Fermi sheets at 295 K, for the sum over their triangles, in our DFT code (4 atoms): 41 s on 16 vCPUs (AMD EPYC).", "r²SCAN with spin–orbit coupling Fermi sheets at 295 K, for the sum over their triangles, in our DFT code (4 atoms): 768 s on 16 vCPUs (Intel Xeon)."]}